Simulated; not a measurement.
{"formula": "La3MgTi4O12", "space_group": "P1", "property": "magnetic ordering temperature, exchange couplings and magnons", "method": {"name": "r²SCAN linear response, with a classical Monte Carlo", "program": "The DFT code and UppASD 6.0.2", "known_error": "On insulators it came within a fifth of the measured ordering temperature for 10 of 16 in our first test, but within a quarter for only 3 of 11 in a second, where it gave 0.5 to 5 times the measured one."}, "notes": ["These values belong to the calculated collinear order, which may well not be the real one, and another order would have others.", "The spins are turned slightly, with all the electrons free to relax, and the energy is mapped on E = −Σ J e·e over pairs of unit vectors, so a positive J favours parallel spins.", "The response is on a k-mesh of 405 points, with 212 empty bands and a smearing of 0.1 eV.", "The response leaves out the U with which the crystal was relaxed.", "The Curie–Weiss temperature is much rougher than an ordering temperature, and can have the wrong sign where couplings compete.", "An element's sites are numbered as they come in the structure.", "The remaining notes are on the crystal's structure and ground state.", "r²SCAN+U can choose the wrong magnetic order, or give one to a crystal that really has none.", "A U can give moments to a compound with one d electron that really has none, as it does the metal SrVO₃, and VO₂, whose ions really pair.", "With a U, an order of the d orbitals can distort a crystal far more than it really does."], "caution": "The crystal's structure or ground state is in some doubt; see the notes after the results.", "structure": {"cell": {"a": 5.522, "b": 5.523, "c": 7.906, "alpha": 90.48, "beta": 90.67, "gamma": 90.25}, "sites": [["La", "1a", 0, 0, 0], ["La", "1a", 0.0811, 0.0118, 0.4993], ["La", "1a", 0.5772, 0.4948, 0.498], ["Mg", "1a", 0.5195, 0.4911, 0.9955], ["Ti", "1a", 0.0416, 0.501, 0.2408], ["Ti", "1a", 0.0491, 0.5025, 0.7577], ["Ti", "1a", 0.5384, 0.9972, 0.2415], ["Ti", "1a", 0.5414, 0.0028, 0.7562], ["O", "1a", 0.0116, 0.5752, 0.5047], ["O", "1a", 0.1224, 0.4391, 0.9902], ["O", "1a", 0.2288, 0.806, 0.7755], ["O", "1a", 0.2386, 0.8096, 0.2209], ["O", "1a", 0.3202, 0.2934, 0.2998], ["O", "1a", 0.3248, 0.3004, 0.6974], ["O", "1a", 0.55, 0.1186, 0.993], ["O", "1a", 0.5498, 0.928, 0.5071], ["O", "1a", 0.7334, 0.6752, 0.1836], ["O", "1a", 0.7367, 0.6827, 0.8135], ["O", "1a", 0.8311, 0.193, 0.2817], ["O", "1a", 0.8453, 0.2143, 0.7189]], "relaxed_in": "r²SCAN+U (U = 1.4 eV on Ti)", "starting_structure": "a calculated one from the Materials Project"}, "values": {"curie_temperature_K": null}, "ground_state": {"method": "r²SCAN+U", "program": "dft", "energy_above_hull_meV_per_atom": 47, "magnetic_order": "ferrimagnetic", "kind_of_order_is_decided_in_this_method": false}, "notes_on_the_results": {"notes": ["Since this calculation closes the gap, none of the figures below is given as a value.", "In this calculation it is a metal, although the ground state has a gap, so what follows are a metal's couplings and may be far from the insulator's. Its spins are Ti1 0.86, Ti4 0.96 and Ti3 0.82 μB, with what they induce around them. The moment on Ti2 (0.17 μB) counts as induced, and not as a spin.", "The chief couplings in meV, each with the first atom's number of such neighbours and how their spins lie: Ti4–Ti3 −2.55 (1 at 3.84 Å, opposed), +3.87 (1 at 4.07 Å, opposed); Ti1–Ti3 +3.09 (1 at 3.87 Å, opposed), +5.76 (1 at 3.92 Å, opposed), +3.87 (2 at 3.92 Å, opposed); Ti1–Ti4 −3.20 (1 at 5.42 Å, parallel), +1.30 (1 at 5.48 Å, parallel), +0.32 (1 at 5.48 Å, parallel). They are chosen by strength, number and nearness, and the strongest left out is Ti3–Ti3 −1.41 (2 at 7.83 Å, parallel).", "All of one atom's couplings add up to: Ti1 −23.5, Ti4 −7.29, Ti3 −25.1 meV. In such a sum each counts as positive where it favours this order. The model fades them out between 7 and 14 Å, and each sum is of the faded ones, though the chief couplings are given whole. Couplings that aren't listed change these sums markedly. In the model, parallel spins lie 13 meV per spin below this order, with the structure held.", "Cooled in UppASD, the model ends in another collinear order, 17 meV per spin below this order. In that state the Ti1–Ti3 pairs at 3.92 Å that are opposed in this order have a mean cosine of +1.00, and the Ti4–Ti3 pairs at 4.07 Å that are opposed in this order have a mean cosine of +1.00.", "In a classical Monte Carlo (UppASD) the cooled state orders at 40 K, against 68 K in mean field. That state isn't the collinear order that was calculated. Couplings from small turns may not hold so far from the calculated order, so they suggest only that turning some spins would lower it. In one direction the order has next to no stiffness, so the Monte Carlo's figure depends much on the shape of the sample that was simulated, and isn't given as a value. The Curie–Weiss temperature is +24 K. In a ferrimagnet the Curie–Weiss temperature describes only the susceptibility far above the transition, and says little about the transition itself.", "The remaining notes are on the crystal's structure and ground state.", "The crystal's relaxation began in space group Amm2 with 20 atoms in the primitive cell, and didn't keep that symmetry.", "The magnetic order is undecided, since the runs disagree on how the lowest states rank.", "Against the structure on which the magnetic orders were first compared, the lowest one's relaxation strains the crystal by up to 1.2% and shifts atoms by up to 0.28 Å."]}, "run_times": {"this_property": ["r²SCAN single point (20 atoms, 64 k-points, spin-polarised, light settings): 16 s on 16 vCPUs (AMD EPYC).", "r²SCAN single point with exchange couplings (20 atoms, 405 k-points, spin-polarised): 1.7 h on 32 vCPUs (Intel Xeon).", "UppASD, classical Heisenberg Monte Carlo temperature scan with the model's ground state (3 spins and 203 couplings per cell, supercells of some thousands of spins): 23 s on 16 vCPUs (Intel Xeon).", "Together these used 56 vCPU-hours."]}}